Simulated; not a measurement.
{"formula": "Ba3P2S8", "space_group": "P-3m1", "property": "Seebeck coefficient against doping and temperature", "of": {"carriers": "holes"}, "method": {"name": "Boltzmann equation at a constant relaxation time, on HSE06's bands with spin–orbit coupling, as our own script fitted them to its levels and r²SCAN's", "program": "The DFT code and BoltzTraP2 26.3.1", "known_error": "In our only tests with gaps over 1 eV in r²SCAN, on three oxides and TiCoSb, whose gaps reach 2.2 eV, it fell short of all 14 measured coefficients, typically by a third. Our checks add no k-points between the lines that a note describes, so a value can occasionally be off by several times what they show, above all where many bands cross near an edge, as in a supercell."}, "notes": ["Each mass is that of one parabolic band with as many holes and the same conductivity or Seebeck coefficient.", "While one sign of carrier conducts, the coefficient depends on how the relaxation time changes with energy, and not on its length. The second set of values has scattering in proportion to the density of states, which in doped crystals missed measurements by more, nearly always falling short, and sometimes had the wrong sign.", "Doping only moves the Fermi level in the static crystal's bands, which is crude at 10²¹ per cm³. Phonon drag and polarons are left out, and whether the crystal can be so doped or so heated isn't calculated.", "The remaining notes are on the crystal's structure and ground state.", "The gap in r²SCAN+rVV10 is typically 20 to 30% too narrow, by our tests."], "caution": "Some of these results are doubtful; see the notes after them.", "structure": {"cell": {"a": 6.623, "c": 8.668}, "sites": [["Ba", "1a", 0, 0, 0], ["Ba", "2d", "1/3", "2/3", 0.3688], ["P", "2d", "1/3", "2/3", 0.7828], ["S", "2d", "1/3", "2/3", 0.0149], ["S", "6i", 0.1689, 0.8311, 0.692]], "relaxed_in": "r²SCAN+rVV10", "starting_structure": "a calculated one from the Materials Project"}, "values": {"net_doping_per_cm3": [1e+18, 1e+19, 1e+20, 1e+21], "seebeck_coefficient_microvolt_per_K": {"300 K": [518, 319, 125, 61], "600 K": [601, 403, 213, 104], "900 K": [683, 485, 294, 149]}, "seebeck_coefficient_with_scattering_by_density_of_states_microvolt_per_K": {"300 K": [502, 303, 105, -57], "600 K": [555, 357, 158, -17], "900 K": [606, 407, 210, 30]}, "seebeck_coefficient_by_axis_microvolt_per_K": {"a": {"300 K": [517, 319, 124, 57], "600 K": [598, 400, 209, 98], "900 K": [677, 480, 288, 142]}, "c": {"300 K": [null, null, null, 113], "600 K": [782, 584, 387, 189], "900 K": [830, 631, 432, 230]}}, "conductivity_over_relaxation_time_1e18_per_ohm_m_s": {"300 K": [0.037, 0.36, 3.4, 16], "600 K": [0.028, 0.28, 2.5, 14], "900 K": [0.019, 0.19, 1.8, 13]}, "conductivity_over_relaxation_time_by_axis_1e18_per_ohm_m_s": {"a": {"300 K": [0.055, 0.54, 5.1, 22], "600 K": [0.041, 0.41, 3.7, 20], "900 K": [0.028, 0.28, 2.6, 18]}, "c": {"300 K": [null, null, null, 3.2], "600 K": [0.0014, 0.014, 0.17, 2.8], "900 K": [0.0022, 0.022, 0.23, 2.8]}}, "fermi_level_below_the_valence_band_top_eV": {"300 K": [-0.1, -0.04, 0.04, 0.21], "600 K": [-0.25, -0.13, 0.0, 0.18], "900 K": [-0.44, -0.27, -0.08, 0.14]}, "conductivity_mass_in_electron_masses": {"300 K": [0.77, 0.77, 0.83, 1.8], "600 K": [1.0, 1.0, 1.1, 2.0], "900 K": [1.5, 1.5, 1.6, 2.2]}, "seebeck_mass_in_electron_masses": {"300 K": [1.2, 1.2, 1.0, 2.1], "600 K": [1.1, 1.1, 1.2, 1.9], "900 K": [1.4, 1.5, 1.5, 2.0]}, "highest_power_factor_over_relaxation_time_1e10_W_per_m_K2_s": {"300 K": 5.9, "600 K": 16, "900 K": 28}, "doping_at_that_power_factor_per_cm3": {"300 K": 5e+19, "600 K": 1e+21, "900 K": 1e+21}, "seebeck_coefficient_at_that_power_factor_microvolt_per_K": {"300 K": 175, "600 K": 104, "900 K": 149}, "gap_of_these_bands_eV": 2.99}, "ground_state": {"method": "r²SCAN+rVV10", "program": "dft", "energy_above_hull_meV_per_atom": 0, "magnetic_order": "none"}, "notes_on_the_results": {"notes": ["The bands are r²SCAN's, corrected by a fit to HSE06's own levels at 37 k-points. Near the edges the fit misses a point that is left out of it by about 2 meV, on average.", "The bands have a gap of 2.99 eV, against a gap of 2.32 eV in r²SCAN with spin–orbit coupling.", "Within 0.3 eV of their top, the valence bands have maxima at Γ (one valley) and at A (one valley, 0.28 eV lower). Valleys with a barrier of under 15 meV between them count as one. Where two bands cross, the interpolation can make the crossing look like a valley.", "The sums count the calculated bands' states within 1.2 eV of the band edges, with BoltzTraP2's limit on the Fermi function's argument (fd._FD_XMAX) set to 60. For the second set, our script finds the mean squared velocity at each energy in bins of 0.005 meV, on up to eight randomly shifted k-meshes.", "BoltzTraP2 interpolated the bands from 221 k-points that symmetry leaves distinct, and misses further points near the edges by about 1 meV. The crystal's lattice planes lie up to 8.7 Å apart, so each k-point near a band edge was put on a line of 16 across the zone, at right angles to those planes. As a check, the sums were repeated with lines of half as many, and with a Fourier series that is smoother from one line to the next, each time with other random shifts. That changes the given tables of Seebeck coefficients and conductivities by 1% or less, with a coefficient's size taken as at least 86 μV/K and at most 500. The values along an axis are null wherever it conducts under 2% as well as the best, since the fit's errors of a few meV can exceed the bands' own dispersion along it.", "The values without an axis are for grains of all orientations side by side. It can conduct under 5% as well along c as it does at best, so the coefficient there is of little use.", "The highest power factor is sought among the dopings of 10¹⁷ to 10²¹ per cm³ that give the coefficient the carriers' own sign, and leave the Fermi level within 0.5 eV of the gap. At 600 and 900 K it is still rising at one of those limits."]}, "run_times": {"this_property": ["r²SCAN single point, 2 runs (13 atoms): 6 s (36 k-points) and 9 s (144 k-points) on 4 vCPUs (AMD EPYC).", "r²SCAN single point with band energies, 2 runs (13 atoms, 36 k-points): 7 s (bands at 12 k-points) and 13 s (bands at 46 k-points) on 4 vCPUs (AMD EPYC).", "r²SCAN+SOC single point with band energies, 5 runs (13 atoms, 36 k-points): from 9 s (bands at 6 k-points) to 93 s (bands at 146 k-points) on 16 vCPUs, summing to 2.6 min.", "Gaussian-process model of a hybrid's correction to the bands, 3 runs: 1 s each on 4 vCPUs (AMD EPYC), summing to 3 s.", "HSE06+SOC single point with band energies, 2 runs (13 atoms, 18 k-points, light settings): 2.4 min (bands at 13 k-points) and 2.4 min (bands at 18 k-points) on 16 vCPUs (AMD EPYC).", "BoltzTraP2, band interpolation and Boltzmann transport, 3 runs (13 atoms, 10 bands): from 13 s (125 irreducible k-points) to 15 s (221 irreducible k-points) on 4 vCPUs (AMD EPYC), summing to 42 s.", "BoltzTraP2, band interpolation and search for valleys (13 atoms, 10 bands, 81 irreducible k-points): 4 s on 4 vCPUs (AMD EPYC).", "Together these used 2.0 vCPU-hours."]}}